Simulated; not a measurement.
{"formula": "Ba2SrWO6", "space_group": "C2/m", "property": "point defect", "of": {"defect": "Sr on Ba's site"}, "method": {"name": "r²SCAN supercell at one k-point, searched from several starting structures in PBEsol, corrected for its size, and set against HSE06's band edges", "program": "VASP 6.6.1, with our DFT code for the band edges and the permittivity, and pydefect 0.10.1 for the correction"}, "notes": ["Charges from +2 to −2 were calculated, in a supercell of 60 atoms whose images lie 10.4 Å apart. There, at one mean-value k-point, away from Γ, VASP relaxed 17 defect structures with PBEsol, and then, with r²SCAN, the best at each charge that the defect held. A relaxation stops, often at its first step in the second functional, once it is predicted to gain under 4 meV more in the first or 8 meV in the second, and that gain is counted. One that runs out of steps may have up to 50 meV left. The size correction (after Kumagai and Oba) uses a static permittivity of 19 to 31 by axis.", "O₂ is taken as no richer than at 1000 K and 1 bar, and all else is at 0 K.", "An electron that might trap itself beside it wasn't sought. This Sr has no valence electron left to give once the defect's charge is 0, so at +2 the further holes are on the host's atoms. Only the nearest neighbours are listed, so longer bonds may be left out. In such a compound of W, HSE06's gap may be too wide as well as too narrow, and the levels' depths err with it. The edges' error also passes into the formation energies of charged states, and of those with a shallow or localised carrier.", "The remaining notes are on the crystal's structure and ground state.", "In a wide-gap oxide of Ti, V, Nb, Ta, Mo or W, the gap in r²SCAN is typically 0 to 15% below the measured edge of absorption, by our tests."], "caution": "Some of these results are doubtful; see the notes after them.", "values": {"host_band_gap_eV": 4.3, "stable_charges": [0], "further_charges_may_be_stable": true, "transition_levels": [], "formation_energy_with_fermi_level_at_valence_band_top_eV": {"0": 0.12}, "formation_energy_with_fermi_level_in_mid_gap_eV": 0.12, "growth_for_these_energies": {"favours_the_defect": "most", "chemical_potentials_from_elements_at_0_K_eV": {"Sr": -1.93, "Ba": -1.94}, "in_equilibrium_with": ["solid Sr₃WO₆ from the Materials Project"]}, "opposite_growth": {"chemical_potentials_from_elements_at_0_K_eV": {"Sr": -1.79, "Ba": -1.24}, "in_equilibrium_with": ["solid Ba₃WO₆ (structure by analogy)"], "adds_to_formation_energy_eV": 0.56}}, "structure": {"cell": {"a": 10.444, "b": 6.036, "c": 6.138, "beta": 125.03}, "sites": [["Ba", "4i", 0.2477, 0, 0.7409], ["Sr", "2a", 0, 0, 0], ["W", "2d", 0, 0.5, 0.5], ["O", "4i", 0.2815, 0, 0.2089], ["O", "8j", 0.0404, 0.2749, 0.3233]], "relaxed_in": "r²SCAN", "starting_structure": "a calculated one from the Materials Project"}, "ground_state": {"method": "r²SCAN", "program": "our DFT code", "energy_above_hull_meV_per_atom": 0, "magnetic_order": "none"}, "notes_on_the_results": {"notes": ["Aligned by the mean electrostatic potential, HSE06's valence-band top lies 0.72 eV below r²SCAN's, and its conduction-band bottom 0.35 eV above r²SCAN's, whose gap is 3.23 eV with the supercell's settings. These values leave out spin–orbit coupling, which narrows the ground state's gap by 0.02 eV. Unless it is said below, a deep level stays put while those edges move, so its depth changes by that edge's shift.", "At a charge of 0, it has 9 O at 2.59 to 3.36 Å, where Ba had 9 O at 2.69 to 3.26 Å. At a charge of +2, it has 9 O at 2.53 to 3.45 Å, where Ba had 9 O at 2.69 to 3.26 Å (of which 2 O are now 3.28 Å away), and lies 0.4 Å off the site, and one O atom has moved 0.9 Å towards the defect's site, and two O have formed a bond of 1.50 Å. At a charge of +1 the defect has the localised hole. It is shared by two O, which close from 2.71 to 2.29 Å and hold 55% and 35% of its orbital.", "The following capture's numbers are only for information, and aren't settled, since the energy of one of its two charges isn't. At a charge of +1 the defect can capture an electron from the conduction-band bottom, which frees 3.36 eV. The atoms then move, by 5.0 amu^½ Å in mass-weighted distance, and give 1.47 eV to phonons, so the emission peaks at 1.89 eV. Of that relaxation, 0.36 eV is the correction for the cell's size, mostly for the ions' polarisation beyond it. The motion and its forces are only those within the cell. By the forces that set off that motion, the phonons' mean energy is 49 meV, and so the Huang–Rhys factor is 30. That makes the band 0.63 eV wide at half its height in the cold, and 0.74 eV at 300 K. The two states' parabolas cross 0.61 eV up, which is the classical barrier to capture without light. Any error in HSE06's gap passes into these energies.", "A hole traps itself beside it by 0.94 eV, and in the perfect crystal by 0.81 eV, so the defect hardly binds it, and the energy and levels at a charge of +1 aren't counted. Whether a charge more positive than 0 is stable isn't known, since that turns on an energy that this method can't give.", "These numbers aren't settled, and are only for information. With the Fermi level at the valence-band top, the formation energy came out at −1.63 eV at a charge of +2 and −0.82 eV at +1. A localised carrier's energy is from an orbital of the distorted cell without it, and moves with its band edge from r²SCAN to HSE06. Counted from the valence-band top, the runs put the level (+2/+1) at 0.81 eV and the level (+1/0) at 0.94 eV."], "on_the_method": {"known_error": "This sort of defect wasn't checked systematically, but donors' levels deeper than 0.1 eV were 0.4 eV from measured ones on average, and anion vacancies' 0.6 eV; formation energies were 0.5 eV off for Schottky and Frenkel pairs, nearly all in halides, and a like calculation of neutral oxygen vacancies was 0.8 eV off."}}, "run_times": {"this_property": ["Our DFT code, r²SCAN single point (10 atoms, 4×4×4 k-mesh): 9 s on 4 vCPUs (AMD EPYC).", "Our DFT code, HSE06 single point with band energies (10 atoms, 3×3×3 k-mesh, bands at 5 k-points): 32 s on 16 vCPUs (AMD EPYC).", "Our DFT code, r²SCAN single point with band energies (10 atoms, 5×5×5 k-mesh, bands at 4 k-points): 13 s on 4 vCPUs (AMD EPYC).", "Our DFT code, r²SCAN DFPT Γ-point phonons, permittivity and Born charges with their ground state (10 atoms, 4×4×4 k-mesh, further k-points of its own for the field's response): 24 s on 16 vCPUs (AMD EPYC).", "pydefect, finite-size charge corrections, 23 runs: 2 to 3 s each on 4 vCPUs (Intel Xeon), summing to 49 s.", "Its runs, timed or not, include those on the perfect crystal, and any on an element, but not those behind its hull of competing phases."]}}